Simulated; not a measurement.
{"formula": "Mn14FeGa", "space_group": "Cmmm", "property": "plasma frequency and Fermi velocity", "method": {"name": "r²SCAN", "program": "The DFT code and BoltzTraP2 26.3.1", "known_error": "In our tests on 28 metals, its plasma frequencies missed the measured ones by 13% in the median and were mostly too high, most of all in the magnets Fe and FeSn, at 1.7 and 2.6 times the measured."}, "notes": ["BoltzTraP2 interpolated the bands from 8041 irreducible k-points. The sums over the Fermi surface are at 300 K, without spin–orbit coupling. The plasma frequency is Drude's, unscreened. All electrons are taken to have one mean free path λ, which isn't calculated. Correlations that make electrons heavier are left out.", "These are the figures of the magnetic order that is given, and can change much with that order.", "The remaining notes are on the crystal's structure and ground state.", "r²SCAN puts the magnetic metals Cr, Fe and Co too low in energy beside many of their compounds, so one that has been made can seem unstable, most of all where that element is among its competing phases.", "r²SCAN can give a metal moments that are too large, or that the real one lacks, and can choose the wrong order.", "r²SCAN's large moments on Mn made several metals' volumes over 5% too large in our tests."], "values": {"plasma_frequency_eV": 3.28, "rms_fermi_velocity_1e5_m_per_s": 3.04, "resistivity_times_mean_free_path_1e-16_ohm_m2": 15.5, "lowest_plasma_frequency_eV": 2.8, "highest_plasma_frequency_eV": 4.0, "resistivity_times_mean_free_path_along_best_axis_1e-16_ohm_m2": 11.8, "resistivity_times_mean_free_path_along_worst_axis_1e-16_ohm_m2": 19.0, "spin_polarisation_of_current_percent": 15}, "structure": {"cell": {"a": 6.116, "b": 8.653, "c": 8.624}, "sites": [["Mn", "2a", 0, 0, 0], ["Mn", "2b", 0.5, 0, 0], ["Mn", "4e", 0.25, 0.25, 0], ["Mn", "4f", 0.25, 0.25, 0.5], ["Mn", "8n", 0, 0.2529, 0.2556], ["Mn", "8o", 0.2541, 0, 0.2564], ["Fe", "2c", 0.5, 0, 0.5], ["Ga", "2d", 0, 0, 0.5]], "relaxed_in": "r²SCAN", "starting_structure": "a calculated one from the Alexandria database"}, "ground_state": {"method": "r²SCAN", "program": "dft", "energy_above_hull_meV_per_atom": 31, "magnetic_order": "ferrimagnetic"}, "notes_on_the_results": {"notes": ["The plasma frequency is 4.00 eV along a, 2.92 along b and 2.80 along c, with a root mean square of 3.28.", "The resistivity times λ is 11.8 × 10⁻¹⁶ Ω m² along a, 17.9 along b and 19.0 along c, with a harmonic mean of 15.5.", "The mean plasma frequency is 2.49 eV for the majority spin and 2.15 eV for the minority spin, which add in squares. In these sums the two spins have 0.39 and 0.25 states per eV and atom, with root-mean-square velocities of 2.95 and 3.17 × 10⁵ m/s. With one relaxation time, the current's spin polarisation is 15%, in favour of the majority spin.", "The remaining notes are on the crystal's structure and ground state.", "The crystal's relaxation began in space group Amm2 with 16 atoms in the primitive cell, and ended within 0.03 Å of the higher symmetry of space group Cmmm."]}, "run_times": {"this_property": ["r²SCAN single point with band energies, 46 runs (16 atoms, 960 k-points, spin-polarised): from 90 s (bands at 80 k-points) to 3.5 min (bands at 321 k-points) on 16 vCPUs (AMD EPYC), summing to 2.1 h.", "BoltzTraP2, band interpolation and Boltzmann transport, 5 runs (16 atoms): from 8 s (23 bands, 168 irreducible k-points) to 81 s (23 bands, 2,886 irreducible k-points) on 4 vCPUs (AMD EPYC), summing to 2.0 min.", "BoltzTraP2, band interpolation and Boltzmann transport (16 atoms, 23 bands, 8,041 irreducible k-points): 3.9 min on 32 vCPUs (AMD EPYC).", "Together these used 36 vCPU-hours."]}}